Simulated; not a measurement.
{"title": "A matched pair for the selective deposition of Ru: Ru(PhEt)(Et-chd), with Hacac as the inhibitor, on Ru(0001) and on SiO₂", "precursor": "Ru(PhEt)(Et-chd) [(1-ethyl-1,4-cyclohexadiene)(ethylbenzene)ruthenium]", "inhibitor": "Hacac [acetylacetone (enol)]", "co-reactant": "H₂ [hydrogen]", "series": ["Selective deposition: each precursor, after Hacac [acetylacetone (enol)], on two surfaces. The first is bare Ru(0001), and the second is amorphous SiO₂ with 4.1 OH per nm²", "Selective deposition: Ru(PhEt)(Et-chd) [(1-ethyl-1,4-cyclohexadiene)(ethylbenzene)ruthenium], after each inhibitor, on two surfaces. The first is bare Ru(0001), and the second is amorphous SiO₂ with 4.1 OH per nm²"], "method": "Plane-wave PAW DFT, on periodic slabs. Learned potentials quenched any glass and proposed the poses and paths, and r²SCAN+rVV10 refined the lowest, so it gives the structures, bond lengths and charges. The other functionals' energies are single points on those structures, with hybrids only where the slab has a gap. A lower pose or path may exist, and only a few sorts of first reaction were searched. On a layer those were up to three sorts at what is left of the surface, and one attack on the inhibitor.", "known_errors": "Such calculations failed our test of whether they predict a measured selectivity. A kinetic rule, which we fixed beforehand, turned their energies into a call of growth on one surface, on the other, or with no selectivity. It was right for 22 of 50 published cases (44%), where always saying “no selectivity” is right for 25. Of the 25 selective cases it got 6 and had 3 backwards, and it called 9 of the other 25 selective. Where all the functionals agreed it was right for 19 of 38. On 24 further cases it got 11, as does that same guess. This tests the slabs, the energies and that rule together, and says nothing of any one energy's accuracy. The simpler comparisons of rates that are given here weren't tested themselves, and neither they nor the methods' agreement should be read as a forecast of whether or where a film grows. Each surface is one small, ideal patch, which is taken to stay as it is. A rate is that of the most reactive site that was found, however scarce, so a face with few such sites can seem as reactive as one with many. Steps, grain boundaries, dirt, later reactions, the precursor's decomposition in the gas and the growth of nuclei are left out, so a ratio of first steps' rates isn't a film's selectivity. This method's transition states missed our check against measurements: r²SCAN+rVV10 put 18 of 19, mostly of small molecules on silicon and metals, lower against the gas than experiments do, and was off by 0.38 eV on average (76% of their mean size, or 3.7 decades in a rate at 250 °C), and rev-vdW-DF2 by 0.30 eV (59%). A second check judged r²SCAN+rVV10's mean errors by pass marks that we fixed beforehand. Its measurements are mostly of small molecules, and its desorptions mostly of weakly bound ones, near 200 K. The 55 free-energy barriers to desorption from metals were 22% off, mostly too high, which passes, but is no better than guessing one value for all (rev-vdW-DF2 was 30% off, mostly too low, and misses). Without Au and Ag r²SCAN+rVV10's error is 32%, which would miss. The 31 on bare oxides and graphite were 18% off, which passes (rev-vdW-DF2 was 29% off, and misses). The 20 prefactors of desorption were 1.5 decades off, mostly too high, which only just passes, but is no better than guessing one value for all. The 16 free-energy barriers to a first reaction on metals were 26% off, mostly too low, which misses (rev-vdW-DF2 was 26% off, mostly too low, and misses). The 14 free-energy barriers to a layer's decomposition on metals were 51% off, mostly too high, which misses, and is no better than guessing one value for all (rev-vdW-DF2 was 50% off, and misses). The worst was four times too high, in a perfect layer that left its fragments no free site, and 3 more layers gave no value. The 10 chances that a precursor reacts at a collision were 4.2 decades off, too high in 8, which misses, and is no better than guessing one value for all (rev-vdW-DF2 was 4.0 decades off, too high in 8, and misses). About half of those references are our estimates from the dose that saturates a face, whereas the calculation is for its best site. The 12 chances that H₂ or CH₄ reacts at a collision with a metal were 1.6 decades off, too high in 12, which passes (rev-vdW-DF2 was 1.0 decades off, too high in 10, and passes). The 43 full layers' densities were 27% off, which misses. On metals the outcome was right for 42 of 43 molecules that react on heating, and 18 of 27 that leave whole, which misses. Another 5 of its slowest cases hadn't ended. No rate was checked for a precursor of Mo, Ru or Hf, on a native oxide, or for any precursor on a layer. The SiO₂ slab isn't in its lowest form. The values here count from the slab as it was prepared, unless they say otherwise.", "definitions": "Energies are electronic ones, in eV, with no zero-point term. A binding energy, a top and a reaction energy count from the surface and the molecule apart, and are negative where they lie lower. A reaction's top is its highest saddle, or what stands in for one, and its products may lie higher still. Its barrier is that top above the whole molecule's bound state, as it's given. No barrier was searched between that state and the gas or a path's start, so the desorption barrier is taken as the binding's size. A reaction's values are those of the site where its path was followed, and its product may lie lower at another. A table of the fastest reaction's rates takes each method's own fastest at each temperature. But on a layer each reaction's way in from the gas was followed too, and gives the top where it's the harder step. A layer's loss counts from the intact layer, with any co-reactant apart. It's that of one of the better-held molecules, so a weaker one may go sooner, and the last ones later. A method that has no value for it is given r²SCAN+rVV10's in the fates. Those and the uptakes are a freshly dosed layer's, before any co-reactant. A star marks what is bound to the surface, and ·H a molecule or ligand that has taken up a hydrogen.", "rates": {"about": "Rates are by transition-state theory, from each named method's energies on r²SCAN+rVV10's structures, with a value for each temperature. The spread is the range of the methods' logarithms. rev-vdW-DF2 and optB88-vdW are close kin, so their agreement shows little. Gases are ideal, with their translation, rigid rotation, symmetry number and spin. Calculated vibrations are r²SCAN+rVV10's harmonic ones, of the whole molecule and of the surface's light atoms that it engages. A small imaginary one counts as real, and any under 50 cm⁻¹ is raised to that. Estimated vibrations come from a rule of ours, which turns a gas's rigid motions into soft vibrations and is fitted to calculated ones, so their prefactors are only typical ones. On 919 calculated states, most of them outside that fit, it misses the free energy's thermal part by 12% on average (about 13-fold in a rate at 280 °C), and by far more with bulky ligands, so it's shifted to match a like calculated state where there is one. For a bulky precursor that is bonded or reacting on an insulator's layer, that shift instead comes from fits of ours to how tightly its structure is held, made on about 4,000 calculated states. With each face left out in turn, they miss those states' thermal part by 5% on average (about threefold in a rate at 250 °C). They're less sure in the most crowded states, and at a top that is no saddle. On a conductor's layer the same fits are used, and are less sure, since they were made on insulators. They're corrected there by half of their mean miss on the clean face, for that precursor or else for others. Every site is taken to cover 0.2 nm², to match the calculated one, to ignore its neighbours and to trap each molecule that strikes it while it's empty. Desorption follows from that by detailed balance. “At once” marks a constant over kT/h, about 10¹³ s⁻¹, where this theory fails and no spread is given. A reaction's rate is how fast an unreacted site is converted for good, if that were its only reaction. A product can fall back until its by-product leaves, or until a further step uses it up, which is assumed to take a second. Only the time that a site spends unreacted is counted, so a rate can exceed that step's. A layer's group that leaves as a molecule counts as lost only once it's in the gas. An H atom that splits off an arriving molecule on a metal is assumed not to return. The rate includes the wait for a molecule, so it can't exceed the collisions, and methods that all reach that limit may still differ on the barrier. Tunnelling, other conformers and a weakly bound molecule's free gliding are left out, so the spread isn't the whole error. These are single steps on an ideal face, and not rates of growth.", "celsius": [150, 250, 350], "pressures_Pa": {"precursor": 10, "inhibitor": 100, "co-reactant": 100}}, "surfaces": {"Ru(0001)": {"is": "bare Ru(0001)", "work_function_eV": {"r²SCAN+rVV10": 5.15}}, "SiO₂": {"is": "amorphous SiO₂ with 4.1 OH per nm²", "note": "This is one patch of 1.5 nm² of one glass, whose sites differ from each other and from other patches'. It has strained small rings, and hollows about 5 Å deep.", "its_form_here": "These are the values of another form of the surface, 0.02 eV below the prepared one in r²SCAN+rVV10, to which it relaxed once a molecule was taken off.", "slab's_band_edges_from_the_vacuum_eV": {"r²SCAN+rVV10": {"highest_filled": -7.92, "lowest_empty": -1.73}, "HSE06-D3(BJ)": {"highest_filled": -8.86, "lowest_empty": -1.54}}}}, "precursor_on_the_clean_surfaces": {"Ru(0001)": {"cell": "1.01 nm², 64 atoms before the gas, 3×3 k-points and 510 eV", "doubts": ["Some of these results are doubtful; see the notes after them."], "whole_molecule": {"shortest_distances_Å": {"its Ru to the face's Ru": 2.38, "its C to the face's Ru": 2.14}, "its_most_stretched_bond": "Ru–C, by 91%", "bader_charge_of_the_bound_molecule_e": -0.54, "binding_energy_eV": {"r²SCAN+rVV10": -3.4, "rev-vdW-DF2": -2.82, "optB88-vdW": -2.79, "spread": "0.61 eV (18%)"}, "vibrations": "calculated", "desorption": {"log10_prefactor_per_second_at_250_C": 18.6, "log10_rate_constant_per_second": {"r²SCAN+rVV10": [-23.3, -15.2, -9.8], "rev-vdW-DF2": [-16.3, -9.6, -5.1], "optB88-vdW": [-16.0, -9.3, -4.9], "spread": [7.3, 5.9, 4.9]}}}, "fastest_reaction_by_r²SCAN+rVV10_at_250_C": {"equation": "Ru(PhEt)(Et-chd) → Ru(PhEt)* + Et-chd*", "doubts": ["Some of these results are doubtful; see the notes after them."], "sort": "scission of its Ru–Et-chd bond", "lengths_at_its_top_Å": {"Ru–C, parting": 2.86}, "bader_charge_of_the_gas's_atoms_at_its_end_e": -0.43, "reaction_energy_eV": {"r²SCAN+rVV10": -4.92, "rev-vdW-DF2": -4.2, "optB88-vdW": -4.24, "spread": "0.72 eV (15%)"}, "vibrations": "calculated", "log10_prefactor_per_second_at_250_C": 14.5, "notes_on_the_results": {"doubts": ["Its saddle is that of one stage of the reaction, and wasn't joined to the reactants and the product, so a higher one may lie on the way.", "On its path the molecule comes near its periodic image, so the values include that contact."]}}, "notes_on_the_results": {"doubts": ["The bound molecule comes within 2.3 Å of its periodic image, so its energy includes that contact.", "The bound molecule has a bond far longer than in the gas (Ru–C, by 91%), so it's only loosely called whole. Its binding, and the barriers that count from it, are those of a molecule that has already opened or partly come apart."]}}}, "inhibitor_on_the_clean_surfaces": {"Ru(0001)": {"cell": "1.01 nm², 64 atoms before the gas, 3×3 k-points and 540 eV", "whole_molecule": {"shortest_distances_Å": {"its C to the face's Ru": 2.18, "its O to the face's Ru": 2.11, "its H to the face's Ru": 1.83}, "its_most_stretched_bond": "C–H, by 9%", "bader_charge_of_the_bound_molecule_e": -0.6, "binding_energy_eV": {"r²SCAN+rVV10": -2.17, "rev-vdW-DF2": -1.67, "optB88-vdW": -1.52, "spread": "0.65 eV (30%)"}, "vibrations": "calculated", "desorption": {"log10_prefactor_per_second_at_250_C": 20.0, "log10_rate_constant_per_second": {"r²SCAN+rVV10": [-6.1, -1.1, 2.3], "rev-vdW-DF2": [-0.2, 3.7, 6.3], "optB88-vdW": [1.5, 5.1, 7.5], "spread": [7.6, 6.2, 5.2]}}}, "fastest_reaction_by_r²SCAN+rVV10_at_250_C": {"equation": "Hacac → C₅H₇O₂* + H*, by C–H scission", "doubts": ["Some of these results are doubtful; see the notes after them."], "sort": "scission of one of its C–H bonds", "lengths_at_its_top_Å": {"C–H, parting": 1.39}, "bader_charge_of_the_gas's_atoms_at_its_end_e": -1.01, "vibrations": "calculated", "notes_on_the_results": {"doubts": ["Its reaction energy is that of a lower form of the product, to which no way was calculated."]}}, "other_reactions": [{"equation": "Hacac → acac* + H*, by O–H scission", "doubts": ["Some of these results are doubtful; see the notes after them."], "notes_on_the_results": {"doubts": ["Its reaction energy is that of a lower form of the product, to which no way was calculated."]}}]}, "SiO₂": {"whole_molecule": {"shortest_distances_Å": {"its O to the face's H": 1.67}, "bader_charge_of_the_bound_molecule_e": 0.05, "binding_energy_eV": {"r²SCAN+rVV10": -1.15, "rev-vdW-DF2": -1.07, "optB88-vdW": -1.32, "HSE06-D3(BJ)": -1.18, "ωB97M-V": -1.15, "spread": "0.25 eV (22%)"}, "vibrations": "calculated", "desorption": {"log10_prefactor_per_second_at_250_C": 18.1, "log10_rate_constant_per_second": {"r²SCAN+rVV10": [5.5, 7.9, 9.5], "rev-vdW-DF2": [6.5, 8.7, 10.2], "optB88-vdW": [3.5, 6.3, 8.2], "HSE06-D3(BJ)": [5.1, 7.6, 9.3], "ωB97M-V": [5.5, 7.9, 9.6], "spread": [3.0, 2.4, 2.0]}}}, "fastest_reaction_by_r²SCAN+rVV10_at_250_C": {"equation": "OH* + Hacac → acac* + H₂O", "doubts": ["Some of these results are doubtful; see the notes after them."], "sort": "condensation of its O–H with the face's O–H group", "lengths_at_its_top_Å": {"O–H, parting": 1.37, "Si–O, parting": 1.82, "H–O, forming": 1.07, "Si–O, forming": 1.77}, "desorption_barrier_of_the_by_product_eV": {"r²SCAN+rVV10": 0.53, "rev-vdW-DF2": 0.36, "optB88-vdW": 0.45, "HSE06-D3(BJ)": 0.33, "ωB97M-V": 0.49, "spread": "0.20 eV (38%)"}, "vibrations": "calculated", "log10_prefactor_per_second_at_250_C": 11.8, "notes_on_the_results": {"doubts": ["A stretch of its way has no located saddle, and a higher one may lie there."]}}, "other_reactions": [{"equation": "Hacac → acac* + H*, by O–H scission, opening one of the face's Si–O bonds", "notes_on_the_results": {"doubts": ["At 250 °C its product mostly falls back."]}}]}}, "inhibitor_layers": {"Ru(0001)": {"form": "a layer of C₅H₇O₂ from Hacac, held by C–Ru and O–Ru bonds (Hacac → C₅H₇O₂* + ½ H₂)", "molecules_in_the_cell": 4, "molecules_per_nm2": 2.5, "height_Å": 4.5, "bonds_to_the_face": {"C–Ru": {"for_each_molecule": 3.0, "mean_Å": 2.25}, "O–Ru": {"for_each_molecule": 1.8, "mean_Å": 2.17}}, "share_of_the_face_hidden_from_above": 0.89, "widest_opening_from_above_Å": 1.5, "widest_opening_with_one_missing_Å": 3.9, "energy_of_adding_the_first_eV": {"r²SCAN+rVV10": -2.35, "rev-vdW-DF2": -1.91, "optB88-vdW": -1.8, "spread": "0.55 eV (23%)"}}, "SiO₂": {"doubts": ["Some of these results are doubtful; see the notes after them."], "molecules_in_the_cell": 1, "molecules_per_nm2": 0.7, "height_Å": 4.3, "bonds_to_the_face": {"O–Si": {"for_each_molecule": 2.0, "mean_Å": 1.82}}, "hydrogen_bonds": {"the face's O–H to its O": {"for_each_molecule": 1.0, "mean_Å": 1.97}}, "share_of_the_face_hidden_from_above": 0.24, "widest_opening_from_above_Å": 8.0, "face's_protons_left_in_the_cell": {"O–H": 7}, "energy_of_adding_the_first_eV": {"r²SCAN+rVV10": -1.19, "rev-vdW-DF2": -1.0, "optB88-vdW": -1.19, "HSE06-D3(BJ)": -1.16, "ωB97M-V": -1.25, "spread": "0.25 eV (21%)"}, "notes_on_the_results": {"doubts": ["By r²SCAN+rVV10 this form wouldn't be taken up in 100 s at 100 Pa and then stay for a second, between 100 and 300 °C, so the layer may not form.", "The layer that we call full hides 24% of the face, not counting the face's own groups, and has an opening 8.0 Å wide. One more molecule can be added, and only our criterion on its energy stops the layer there."]}}}, "precursor_on_a_full_layer": {"Ru(0001)": {"cell": "1.57 nm², with 156 atoms in the slab and its layer, 2×2 k-points and a cutoff of 540 eV", "whole_molecule": {"shortest_distances_Å": {"its H to an inhibitor's C": 2.45}, "height_of_its_Ru_above_the_undisturbed_layer's_highest_heavy_atom_Å": 0.8, "bader_charge_of_the_bound_molecule_e": 0.0, "binding_energy_eV": {"r²SCAN+rVV10": -1.04, "rev-vdW-DF2": -0.91, "optB88-vdW": -1.24, "spread": "0.33 eV (32%)"}, "vibrations": "estimated", "desorption": {"log10_prefactor_per_second_at_250_C": 19.1, "log10_rate_constant_per_second": {"r²SCAN+rVV10": [8.1, 10.2, 11.6], "rev-vdW-DF2": [9.6, 11.4, 12.6], "optB88-vdW": [5.6, 8.2, 9.9], "spread": [4.0, 3.2, 2.7]}}}}, "SiO₂": "It wasn't calculated, since this layer isn't shown to stay at any of these temperatures, by any of the methods."}, "precursor_on_a_layer_with_one_molecule_missing": {"Ru(0001)": {"cell": "1.57 nm², with 142 atoms in the slab and its layer, 2×2 k-points and a cutoff of 540 eV", "whole_molecule": {"shortest_distances_Å": {"its H to the face's Ru": 2.56}, "height_of_its_Ru_above_the_undisturbed_layer's_highest_heavy_atom_Å": 2.4, "bader_charge_of_the_bound_molecule_e": 0.02, "binding_energy_eV": {"r²SCAN+rVV10": -1.29, "rev-vdW-DF2": -1.02, "optB88-vdW": -1.35, "spread": "0.33 eV (26%)"}, "vibrations": "estimated", "desorption": {"log10_prefactor_per_second_at_250_C": 19.1, "log10_rate_constant_per_second": {"r²SCAN+rVV10": [5.1, 7.8, 9.6], "rev-vdW-DF2": [8.2, 10.3, 11.7], "optB88-vdW": [4.3, 7.2, 9.1], "spread": [3.9, 3.1, 2.6]}}}}, "SiO₂": "It wasn't calculated, since this layer isn't shown to stay at any of these temperatures, by any of the methods."}, "comparison": {"about": "These are calculated steps on ideal slabs, and no forecast of whether or where a film grows, even where the methods agree. A rule that we built on such steps called 22 of 50 published cases of selective deposition rightly (44%), where always saying “no selectivity” gets 25. What follows comes from the same states as the rates above. The precursor's uptake is how often an empty site gains it for at least a second. Where the bound molecule stays that long, every collision is assumed to count, less any that a calculated saddle before that state turns back. Otherwise it's the collisions times the chance of its likeliest reaction that leaves its central atom there. It has a range where a product can fall back or carry that atom off, or where the whole molecule, if it ignored its neighbours, would fill most sites but leaves within a second, as the further step that uses that state up takes a second or no time. Where r²SCAN+rVV10 has a by-product leave within that second, its calculated exit is the further step, and gives no range. By our own criterion the inhibitor stays where a lone molecule takes the layer's form within 100 s at 100 Pa, and then can't return to the gas within a second. A form that loses an H to a metal, or an acidic one to a bare metallic nitride's N or a metal's adsorbed O (whose hop to the metal is assumed), stays instead unless it's over 0.2 eV uphill in free energy, with that H adsorbed or gone as H₂ at 0.1 Pa, and always where we lack the H's energy. The layer is then taken to be complete, unless heat removes one of its molecules, or takes one over the top of a scission on a metal (other than a β hydrogen's), within a second, which may only thin it, and the precursor then has no rate. Nor has it where a form that wouldn't last crosses such a top, or loses one of two fragments other than H, sooner than it returns to the gas. Otherwise, where no form stays the surface is taken to be clean, though a few molecules may still break there, and where only another form does, whose layer wasn't calculated, the precursor has no rate. A layer is full by our own cut-off on what a further molecule gains, and a missing molecule's site is as it was before the inhibitor came. Further bonds, cross-links and reactions of a molecule's leftover ligands are left out, and only a few sorts of loss were searched. A form that has given off a by-product is assumed not to return, though on a hydroxylated oxide it might, by taking a neighbouring OH's proton.", "the_inhibitor's_fate": {"Ru(0001)": {"note": "These leave out its decomposition, which has no calculated rate.", "r²SCAN+rVV10": ["stays unless it decomposes", "stays unless it decomposes", "stays unless it decomposes"], "rev-vdW-DF2": ["stays unless it decomposes", "stays unless it decomposes", "stays but may not fill its layer"], "optB88-vdW": ["stays unless it decomposes", "stays unless it decomposes", "stays but may not fill its layer"]}, "SiO₂": {"r²SCAN+rVV10": ["reacts too slowly to stay", "doesn't stay", "doesn't stay"], "rev-vdW-DF2": ["reacts too slowly to stay", "doesn't stay", "doesn't stay"], "optB88-vdW": ["reacts too slowly to stay", "doesn't stay", "doesn't stay"], "HSE06-D3(BJ)": ["reacts too slowly to stay", "doesn't stay", "doesn't stay"], "ωB97M-V": ["reacts too slowly to stay", "reacts too slowly to stay", "doesn't stay"]}}, "log10_of_the_precursor's_uptake_on_Ru(0001)_over_that_on_SiO₂": {"without the inhibitor": {"r²SCAN+rVV10": ["0.0 to 4.4", "0.2 to 7.4", "0.9 to 8.5"], "rev-vdW-DF2": ["0.5 to 6.6", "1.4 to 9.2", "2.1 to 9.3"], "optB88-vdW": [0.9, "0.0 to 4.6", "0.0 to 5.8"], "spread": [5.7, 4.6, 3.5]}}, "at_250_C": {"the inhibitor": "By r²SCAN+rVV10, on Ru(0001) the inhibitor stays unless it decomposes, and on SiO₂ it doesn't stay. On Ru(0001) no rate is given for the layer's loss by heat or H₂. On SiO₂ the inhibitor would react in about 10^3.6 s, so a longer dose or a slightly lower barrier would leave some of it. The film's own surface is like Ru(0001), so in this model further doses of the inhibitor would fare on the film as they do there.", "without the inhibitor": "By r²SCAN+rVV10, on Ru(0001) the precursor binds by 3.4 eV and stays, and is assumed to be taken up at every collision, which is an upper limit, as any barrier on its way in is left out. On Ru(0001) its bound state already has a bond far longer than in the gas, and so is partly reacted. On SiO₂ the precursor is taken up by reacting (O–H* + Ru(PhEt)(Et-chd) → O–Ru(PhEt)(Et-chd·H)*), at very roughly 10^-3 s⁻¹, or at very roughly 10^4 s⁻¹ if that product, which can fall back, is used up at once. On SiO₂ the top is approximate, so the rate is rough. On SiO₂ part of that reaction's way has no calculated top, so the rate may be too high. On SiO₂ that reaction may have an easier way than the one that is given, so the rate may be too low. Its calculated uptake is left undecided between the two by r²SCAN+rVV10 and optB88-vdW, but at least tenfold faster on Ru(0001) by rev-vdW-DF2."}}, "run_times": {"about": "Measured hours of all the calculations that this pair draws on, most of which other records share. A card is a GPU.", "programs": ["dft", "dft", "PET-MAD-S 1.6.0", "simple-dftd3 1.7"], "r²SCAN+rVV10": {"core_hours": 2109.38, "card_hours": 0.61}, "rev-vdW-DF2": {"core_hours": 217.23}, "optB88-vdW": {"core_hours": 206.75}, "HSE06-D3(BJ)": {"core_hours": 0.14, "card_hours": 0.19}, "ωB97M-V": {"core_hours": 0.38, "card_hours": 0.48}, "searches, and other runs": {"core_hours": 780.31, "card_hours": 0.36}}}